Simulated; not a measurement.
{"formula": "SrCaAg10", "space_group": "Pmmm", "property": "plasma frequency and Fermi velocity", "method": {"name": "r²SCAN", "program": "The DFT code and BoltzTraP2 26.3.1", "known_error": "In our tests on 28 metals, its plasma frequencies missed the measured ones by 13% in the median and were mostly too high, most of all in the magnets Fe and FeSn, at 1.7 and 2.6 times the measured."}, "notes": ["BoltzTraP2 interpolated the bands from 6770 irreducible k-points. The sums over the Fermi surface are at 300 K, without spin–orbit coupling. The plasma frequency is Drude's, unscreened. All electrons are taken to have one mean free path λ, which isn't calculated. Correlations that make electrons heavier are left out."], "values": {"plasma_frequency_eV": 6.24, "rms_fermi_velocity_1e5_m_per_s": 9.64, "resistivity_times_mean_free_path_1e-16_ohm_m2": 12.7, "lowest_plasma_frequency_eV": 5.35, "highest_plasma_frequency_eV": 7.7, "resistivity_times_mean_free_path_along_best_axis_1e-16_ohm_m2": 9.01, "resistivity_times_mean_free_path_along_worst_axis_1e-16_ohm_m2": 16.1}, "structure": {"cell": {"a": 4.627, "b": 5.637, "c": 9.746}, "sites": [["Sr", "1a", 0, 0, 0], ["Ca", "1g", 0, 0.5, 0.5], ["Ag", "1d", 0.5, 0, 0.5], ["Ag", "1f", 0.5, 0.5, 0], ["Ag", "2q", 0, 0, 0.3386], ["Ag", "2r", 0, 0.5, 0.1732], ["Ag", "4v", 0.5, 0.2509, 0.2522]], "relaxed_in": "r²SCAN", "starting_structure": "a calculated one from the Alexandria database"}, "ground_state": {"method": "r²SCAN", "program": "dft", "energy_above_hull_meV_per_atom": 3, "magnetic_order": "none"}, "notes_on_the_results": {"notes": ["The plasma frequency is 7.70 eV along a, 5.36 along b and 5.35 along c, with a root mean square of 6.24. On their own k-mesh, these sums have 0.34 states per eV and atom at the Fermi level.", "The resistivity times λ is 9.01 × 10⁻¹⁶ Ω m² along a, 15.9 along b and 16.1 along c, with a harmonic mean of 12.7."]}, "run_times": {"this_property": ["r²SCAN single point with band energies, 24 runs (12 atoms, 180 k-points): from 12 s (bands at 60 k-points) to 37 s (bands at 677 k-points) on 16 vCPUs (AMD EPYC), summing to 11 min.", "BoltzTraP2, band interpolation and Boltzmann transport, 5 runs (12 atoms, 9 bands): from 8 s (60 irreducible k-points) to 39 s (2,436 irreducible k-points) on 4 vCPUs (Intel Xeon), summing to 88 s.", "BoltzTraP2, band interpolation and Boltzmann transport (12 atoms, 9 bands, 6,770 irreducible k-points): 3.0 min on 32 vCPUs (AMD EPYC).", "Together these used 4.8 vCPU-hours."]}}